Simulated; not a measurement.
{"formula": "Ba2CaBi2", "space_group": "Cmc2_1", "property": "point defect", "of": {"defect": "C on Bi's site", "site": ["Bi", "4a", 0, 0.1762, 0.7428]}, "method": {"name": "HSE06 supercell at one k-point, with the atoms held where r²SCAN+rVV10 left them after a search in PBEsol, and corrected for its size", "program": "VASP 6.6.1, with our DFT code for the band gap and the permittivities, and pydefect 0.10.1 for the correction"}, "notes": ["Charges from +3 to −1 were calculated, in a supercell of 50 atoms whose images lie 13.2 Å apart. There, at one mean-value k-point, away from Γ, VASP relaxed 19 defect structures with PBEsol, and then, with r²SCAN+rVV10, the best at each charge that the defect held. A relaxation stops, often at its first step in the second functional, once it is predicted to gain under 4 meV more in the first or 8 meV in the second, and that gain is counted. One that runs out of steps may have up to 50 meV left. The size correction (after Kumagai and Oba) uses a static permittivity of 14.4 to 15.3 by axis. Of two sites it is on the one that is lowest at a charge of −1, by 0.66 eV in PBEsol. Its other charges were started only there, and on another site its levels may differ.", "Only the nearest neighbours are listed, so longer bonds may be left out.", "The remaining notes are on the crystal's structure and ground state.", "Without spin–orbit coupling, the gap in r²SCAN+rVV10 of a compound of Pb, Bi or Po can be far wider than the real one, as it is in PbTe and Bi₂Te₃.", "With spin–orbit coupling a gap in r²SCAN+rVV10 is usually too narrow, so it needn't be nearer the real one than the gap without."], "structure": {"cell": {"a": 5.169, "b": 19.292, "c": 8.694}, "sites": [["Ba", "4a", 0, 0.0361, 0], ["Ba", "4a", 0, 0.2018, 0.3338], ["Ca", "4a", 0, 0.404, 0.1521], ["Bi", "4a", 0, 0.1762, 0.7428], ["Bi", "4a", 0, 0.438, 0.7903]], "relaxed_in": "r²SCAN+rVV10", "starting_structure": "a calculated one from the Alexandria database"}, "values": {"host_band_gap_eV": 1.36, "stable_charges": [0, -1], "transition_levels": [{"charges": "0/-1", "above_valence_band_eV": 0.9, "below_conduction_band_eV": 0.47}]}, "ground_state": {"method": "r²SCAN+rVV10", "program": "our DFT code", "energy_above_hull_meV_per_atom": 1, "magnetic_order": "none"}, "notes_on_the_results": {"notes": ["VASP then ran HSE06 on three of the defect's structures and on the perfect cell, with the atoms held. Those are the states that were stable in r²SCAN or might become so, and the hybrid hasn't tested any other charge. The valence-band top is the perfect cell's highest level, moved by r²SCAN's step from its k-point to the true top, and the gap of 1.4 eV is HSE06's by our DFT code. These values leave out spin–orbit coupling, which narrows the ground state's gap by 0.37 eV.", "As the Fermi level rises through the gap, the defect's charge goes from 0 to −1. (0/−1) lies 0.90 eV above the valence-band top and 0.47 eV below the conduction-band bottom. No positive state was found to be stable in the gap.", "Counting from the valence-band top, the study from r²SCAN+rVV10's energies, in the same gap, has (0/−1) at 0.81 eV.", "At a charge of −1, it has 2 Ca at 2.51 Å and 4 Ba at 2.99 to 3.42 Å, where Bi had 2 Ca at 3.11 Å and 4 Ba at 3.51 to 3.59 Å, and lies 0.4 Å off the site. At a charge of 0, with one unpaired electron and 71% of the atoms' spin on one C, it has 2 Ca at 2.49 Å and 2 Ba at 2.77 to 2.83 Å, where Bi had 2 Ca at 3.11 Å and 4 Ba at 3.51 to 3.59 Å (of which 2 Ba are now 4.47 Å away), and lies 1.1 Å off the site."], "on_the_method": {"known_error": "Only two deep acceptors' levels were checked, which were 0.06 and 0.13 eV deeper than measured."}}, "run_times": {"this_property": ["Our DFT code, r²SCAN single point, 2 runs (10 atoms): 14 s (24 k-points) and 33 s (120 k-points) on 4 vCPUs (AMD EPYC).", "Our DFT code, r²SCAN single point with band energies, 2 runs (10 atoms, 24 k-points): 16 s (bands at 8 k-points) and 36 s (bands at 49 k-points) on 4 vCPUs (AMD EPYC).", "Our DFT code, HSE06 single point with band energies (10 atoms, 48 k-points, bands at 1 k-point): 1.8 min on 32 vCPUs (AMD EPYC).", "Our DFT code, r²SCAN single point with band energies (10 atoms, 48 k-points, bands at 4 k-points): 19 s on 4 vCPUs (AMD EPYC).", "Our DFT code, r²SCAN DFPT Γ-point phonons, permittivity and Born charges with their ground state (10 atoms, 48 k-points, 324-point k-mesh for the density and further k-points of its own for the field's response): 2.6 min on 16 vCPUs (AMD EPYC).", "pydefect, finite-size charge corrections, 27 runs: 2 to 3 s each on 4 vCPUs, summing to 69 s.", "Its runs, timed or not, include those on the perfect crystal, and the semilocal search for the defect's structures."]}}